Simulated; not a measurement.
{"formula": "Ba2MnS3", "space_group": "Pnma", "property": "electronic permittivity and Born charges", "method": {"name": "HSE06 perturbation theory, with the ions held, on the structure from r²SCAN+rVV10, in its magnetic order and averaged over that order's domains", "program": "dft", "known_error": "In our tests of HSE06 on 15 magnetic insulators, beside four in which it gave no value or didn't finish, the electronic permittivity was typically 6% from the measured one, and no crystal's mean error was much over 10%, except in two compounds of Eu, whose values were 20 and 51% too high."}, "notes": ["The indices and the reflectance, at normal incidence, hold well below the gap and above the vibrations, and the polarisability is by Clausius and Mossotti's relation. A single permittivity is a mean over directions, and the single index and the reflectance follow from the mean electronic permittivity. The principal indices are listed lowest first, and the birefringence is their spread.", "Tensors have x along a and y in the plane of a and b, and a Born tensor is that of the atom at its site's listed position, with a row for each direction of the field. An element's sites are numbered in the structure's order.", "The structure's stability wasn't tested in HSE06.", "The remaining notes are on the crystal's structure and ground state.", "Without a U, the gap in r²SCAN+rVV10 of a compound with moments on an open d shell can be several times too narrow.", "r²SCAN+rVV10 can choose the wrong magnetic order, or give one to a crystal that really has none."], "caution": "Some of these results are doubtful; see the notes after them.", "structure": {"cell": {"a": 8.795, "b": 4.295, "c": 17.057}, "sites": [["Ba", "4c", 0.0814, 0.25, 0.2131], ["Ba", "4c", 0.2417, 0.25, 0.9557], ["Mn", "4c", 0.1267, 0.25, 0.6326], ["S", "4c", -0.0053, 0.25, 0.3989], ["S", "4c", 0.1808, 0.25, 0.7709], ["S", "4c", 0.372, 0.25, 0.5723]], "relaxed_in": "r²SCAN+rVV10", "starting_structure": "a measured one from the Crystallography Open Database"}, "values": {"electronic_permittivity": 4.83, "refractive_index": 2.2, "principal_refractive_indices": [2.181, 2.193, 2.22], "birefringence": 0.038, "reflectance_below_the_gap": 0.14, "electronic_polarisability_Å3_per_formula_unit": 21.6, "electronic_permittivity_tensor": [[4.76, 0, 0], [0, 4.93, 0], [0, 0, 4.81]], "born_charges_e": [{"site": "Ba1", "mean": 2.55, "tensor": [[2.56, 0, -0.41], [0, 2.84, 0], [-0.48, 0, 2.24]]}, {"site": "Ba2", "mean": 2.7, "tensor": [[2.75, 0, -0.01], [0, 2.32, 0], [-0.09, 0, 3.04]]}, {"site": "Mn", "mean": 1.76, "tensor": [[1.49, 0, -0.08], [0, 2.12, 0], [-0.07, 0, 1.68]]}, {"site": "S1", "mean": -2.31, "tensor": [[-2.02, 0, -0.08], [0, -2.93, 0], [-0.12, 0, -1.98]]}, {"site": "S2", "mean": -2.38, "tensor": [[-2.3, 0, 0.02], [0, -2.22, 0], [-0.05, 0, -2.62]]}, {"site": "S3", "mean": -2.33, "tensor": [[-2.49, 0, 0.1], [0, -2.14, 0], [0.08, 0, -2.37]]}]}, "ground_state": {"method": "r²SCAN+rVV10", "program": "dft", "energy_above_hull_meV_per_atom": 0, "magnetic_order": "antiferromagnetic"}, "notes_on_the_results": {"notes": ["The field's k-mesh was a little too coarse. So HSE06's response is corrected by half of the change that PBEsol+U shows from that mesh to a converged one, since HSE06's electronic permittivity changed by about that share in our tests. Uncorrected, the mean electronic permittivity is 4.77."]}, "run_times": {"this_property": ["HSE06 single point (48 atoms, 4 k-points, spin-polarised): 84 s on 16 vCPUs (AMD EPYC).", "HSE06 DFPT permittivity and Born charges with their ground state (48 atoms, 4 k-points, spin-polarised): 2.3 h on 32 vCPUs (AMD EPYC).", "PBEsol+U single point, 2 runs (48 atoms, spin-polarised): 15 s (8 k-points) and 29 s (36 k-points) on 16 vCPUs (AMD EPYC).", "PBEsol+U single point with band energies, 2 runs (48 atoms, 36 k-points, spin-polarised): 41 s (bands at 5 k-points) and 83 s (bands at 34 k-points) on 16 vCPUs (AMD EPYC).", "PBEsol+U DFPT permittivity and Born charges with their ground state (48 atoms, 4 k-points, spin-polarised): 9.3 min on 16 vCPUs (AMD EPYC).", "PBEsol+U DFPT permittivity and Born charges with their ground state (48 atoms, 18 k-points, 6×6×6 k-mesh for the field's response in a reduced basis, spin-polarised): 68 min on 32 vCPUs (Intel Xeon).", "Together these used 114 vCPU-hours."]}}